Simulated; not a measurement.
{"formula": "Pr8C8Cl5", "space_group": "P2_1/c", "property": "electric field gradients and quadrupole couplings", "method": {"name": "r²SCAN", "program": "our DFT code", "known_error": "In our tests on 74 crystals, 83 quadrupole couplings of various elements lay typically 10% from the measured ones, and within 25% four times in five, though small ones can be far off."}, "notes": ["The gradients are for atoms at rest. Vzz is the tensor's principal value of largest size. A coupling is the size of eQVzz/h, for the isotope's tabulated quadrupole moment Q (Stone, IAEA, INDC(NDS)-0833, 2021). A site's number counts its element's sites in the structure's order.", "In our tests on five metals of lanthanides with 4f in the core, each relaxed in both codes, our DFT code's and VASP's gradients at atoms other than the lanthanide and Pt differed by up to a quarter, and small ones and their asymmetries by more.", "Any hyperfine field from the 4f moments of Pr is left out.", "The remaining notes are on the crystal's structure and ground state.", "Pr is calculated as trivalent, with its 4f electrons held in the core, so their moment and levels are left out. Its PAW file is pslibrary's, regenerated with an added f projector that was set by agreement with VASP."], "caution": "Some of these results are doubtful; see the notes after them.", "values": {"sites": {"Pr1": {"Vzz_1e21_V_per_m2": null}, "Pr2": {"Vzz_1e21_V_per_m2": null}, "Pr3": {"Vzz_1e21_V_per_m2": null}, "Pr4": {"Vzz_1e21_V_per_m2": null}, "C1": {"Vzz_1e21_V_per_m2": -4.13, "asymmetry": 0.44}, "C2": {"Vzz_1e21_V_per_m2": -4.26, "asymmetry": 0.11}, "C3": {"Vzz_1e21_V_per_m2": -4.04, "asymmetry": 0.17}, "C4": {"Vzz_1e21_V_per_m2": -4.34, "asymmetry": 0.1}, "Cl1": {"Vzz_1e21_V_per_m2": -3.39, "asymmetry": 0.97, "isotope": "35Cl", "quadrupole_coupling_size_MHz": 6.69, "highest_NQR_line_MHz": 3.83}, "Cl2": {"Vzz_1e21_V_per_m2": -3.59, "asymmetry": 0.41, "Vzz_axis": "at 71° to its shortest bond (to Pr)", "isotope": "35Cl", "quadrupole_coupling_size_MHz": 7.1, "highest_NQR_line_MHz": 3.65}, "Cl3": {"Vzz_1e21_V_per_m2": 2.5, "asymmetry": 0.87, "Vzz_axis": "at 60° to its shortest bond (to Pr)", "isotope": "35Cl", "quadrupole_coupling_size_MHz": 4.94, "highest_NQR_line_MHz": 2.76}}}, "structure": {"cell": {"a": 7.679, "b": 16.983, "c": 6.877, "beta": 103.93}, "sites": [["Pr", "4e", 0.1946, 0.1727, 0.896], ["Pr", "4e", 0.2728, 0.0486, 0.3833], ["Pr", "4e", 0.3508, 0.571, 0.3755], ["Pr", "4e", 0.43, 0.6958, 0.8745], ["C", "4e", 0.3377, 0.2151, 0.284], ["C", "4e", 0.3991, 0.0848, 0.7796], ["C", "4e", 0.4472, 0.1606, 0.2349], ["C", "4e", 0.4793, 0.5392, 0.7768], ["Cl", "2a", 0, 0, 0], ["Cl", "4e", 0.0865, 0.5973, 0.9822], ["Cl", "4e", 0.1547, 0.7037, 0.4867]], "relaxed_in": "r²SCAN", "starting_structure": "a calculated one from the Materials Project"}, "ground_state": {"method": "r²SCAN", "program": "our DFT code", "energy_above_hull_meV_per_atom": 0, "magnetic_order_without_4f_moments": "none"}, "notes_on_the_results": {"notes": ["In 10²¹ V/m², Vzz comes out as −9.31 (asymmetry 0.83) at Pr1, −8.6 (asymmetry 0.23) at Pr2, +6.94 (asymmetry 0.74) at Pr3 and +5.87 (asymmetry 0.63) at Pr4. That isn't given as a value, since the 4f electrons are frozen as a round shell, which leaves out their own gradient.", "By Löwdin's projections, Cl1's p orbital along the axis of Vzz holds 1.87 electrons, and the two across it 1.82 each on average; Cl2's p orbital along the axis of Vzz holds 1.86 electrons, and the two across it 1.81 each on average; Cl3's p orbital along the axis of Vzz holds 1.79 electrons, and the two across it 1.84 each on average. These counts move charge from anions to cations, so they compare only between sites with like neighbours, and to about 0.03 electron. In our tests an imbalance of under 0.2 electron followed the gradient poorly.", "At C1, C2, C3 and C4, a coarser mesh of k-points may change the gradient by up to a quarter, or by 0.04 × 10²¹ V/m² where it is small.", "Where the asymmetry is near 1, Vzz's sign and axis say little."]}, "run_times": {"this_property": ["Our DFT code, r²SCAN single point with electric field gradients, 2 runs (42 atoms): 36 s (64 k-points) and 69 s (120 k-points) on 16 vCPUs (AMD EPYC).", "Our DFT code, r²SCAN single point (42 atoms, 126 k-points): 86 s on 16 vCPUs (AMD EPYC).", "Together these used 51 vCPU-minutes."]}}